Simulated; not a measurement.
{"material": "YSn₃ on ZnO(10-10)", "family": "contacts to zinc oxide and gallium oxide", "design": {"semiconductor": "ZnO", "face": "(10-10)", "contact": "YSn3"}, "name": "YSn₃ on ZnO(10-10)", "semiconductor": "ZnO", "semiconductor_face": "(10-10)", "contact": "YSn3", "contact_structure": "relaxed from COD 4343790", "contact_space_group": "Pm-3m", "spin": "none, so any magnetic order is left out", "terminating_element": null, "segregated_element": null, "method": "Periodic cells of alternating semiconductor and contact, each with two interfaces and its own orientation of the contact, which takes the strain. The learned potential PET-MAD chose each cell's endings and arrangement. Our DFT code then relaxed all but the semiconductor's middle in r²SCAN (PAW, 480 eV). A barrier joins r²SCAN's Fermi level to the bulk's HSE06 band edges through the electrostatic potential in that middle, with spin–orbit coupling in the valence edge. It and the interface energy are means of the cell's two interfaces. The interface energy is against the bulk semiconductor and the strained contact, whose strain energy is the learned potential's, at the chemical potentials given, which are in the middle of any range that is left free, and against the pure element for any added atoms. That with no reservoir has each cell at the potentials that favour it least, of those that the two crystals allow. A relaxation has settled once its forces are under 0.12 eV/Å and the next step promises under 0.03 eV, or once they are under 0.35 eV/Å and two steps have gained under 0.03 eV.", "check_against_measurements": {"summary": "This method failed its comparison with measurements on such contacts. Against published electron barriers of 28 contacts on ZnO and β-Ga₂O₃, it was 0.57 eV off (root mean square), and 0.28 eV too low on average. The difference between two contacts was 0.75 eV off, which is worse than the 0.25 eV of predicting none, as it makes barriers vary with the metal far more than measured ones do. Compounds and interface energies are unchecked. That comparison came before the search was made to favour stoichiometric faces, and a rerun of most of its cases was still worse than predicting none. The calculated gaps of ZnO and β-Ga₂O₃ are only 2.50 and 4.19 eV, against a measured 3.35 (as quoted in Allen's thesis, University of Canterbury, 2008) and 4.88 (as quoted by Mock et al., Physical Review B 96, 245205, 2017), so hole barriers are probably too low. So these values are this method's, and aren't known to be a real contact's.", "properties": {}}, "notes": ["every interface is clean and at 0 K; the search lets the outer 3 to 4 Å of each crystal mix, which for a reactive metal can take up most or all of the contact, as that may be only 11 Å thick", "the search is short and can miss the lowest arrangement, and the barriers have no image lowering or band bending", "the k-mesh is shifted to leave out the zone's centre, so states at a band's very edge aren't sampled; a negative barrier means that the Fermi level lies in the band, and its size is rough", "VASP supplied the band edges' small steps from the k-mesh to the true extrema, and the spin–orbit shift", "in choosing the cells, any more or less O than a stoichiometric face has was priced at whichever end of the semiconductor's range of chemical potentials favours it least"], "caution": "Some of these results are doubtful; see the notes after them.", "electron_barrier_eV": -0.24, "hole_barrier_eV": 2.74, "hse06_band_gap_eV": 2.5, "interface_energy_J_per_m2": -1.46, "interface_energy_with_no_reservoir_J_per_m2": -0.33, "values_are": "means over the cells", "cells_without_a_result": 0, "barrier_standard_error_eV": 0.42, "barrier_standard_error_is": "from the difference between a cell's two interfaces", "chemical_potentials_against_the_elements_eV": {"Zn": -1.64, "O": -1.64, "Y": -1.0, "Sn": -0.33}, "cells": [{"contact_face": "(100)", "contact_strains_percent": [4.9, -2.5], "area_angstrom2": 67.7, "formula": "O58Sn28Y14Zn55", "electron_barrier_eV": -0.24, "hole_barrier_eV": 2.74, "interface_energy_J_per_m2": -1.46, "rough_electron_barriers_at_the_semiconductors_upper_and_lower_faces_from_the_field_in_its_middle_eV": [-0.67, 0.18], "k_mesh": [4, 4, 1], "largest_force_eV_per_angstrom": 0.06, "relaxation_settled": true, "thickest_mixed_layer_angstrom": 0.9, "contact_atoms": 42, "contact_atoms_over_3.6_angstrom_from_the_semiconductors": 30, "structure_from_the_learned_potential": {"lattice_angstrom": [[-6.478, 0.0, 0.0], [-3.239, -10.451, 0.0], [2.914, 2.186, 36.1]], "species": ["Sn", "Sn", "Sn", "Sn", "Sn", "Sn", "Sn", "Y", "Y", "Y", "Y", "O", "O", "O", "O", "O", "Zn", "Zn", "Zn", "Zn", "Zn", "Zn", "O", "O", "Zn", "Zn", "O", "O", "O", "O", "O", "O", "Zn", "Zn", "Zn", "Zn", "Zn", "O", "Zn", "O", "Zn", "O", "Zn", "O", "Zn", "O", "Zn", "O", "Zn", "O", "Zn", "O", "Zn", "O", "Zn", "O", "Zn", "O", "Zn", "O", "Zn", "O", "Zn", "O", "Zn", "O", "Zn", "O", "Zn", "O", "Zn", "O", "Zn", "O", "Zn", "O", "Zn", "O", "Zn", "O", "Zn", "O", "Zn", "O", "Zn", "O", "Zn", "O", "Zn", "O", "Zn", "O", "Zn", "O", "Zn", "O", "Zn", "O", "Zn", "O", "Zn", "Zn", "Zn", "O", "Zn", "O", "O", "O", "Zn", "O", "O", "Zn", "O", "O", "Zn", "Zn", "Y", "O", "Zn", "O", "Zn", "Zn", "O", "O", "O", "Y", "Y", "Y", "Sn", "Sn", "Sn", "Sn", "Sn", "Sn", "Sn", "Sn", "Sn", "Y", "Y", "Y", "Sn", "Sn", "Sn", "Sn", "Sn", "Sn", "Sn", "Sn", "Sn", "Y", "Y", "Y", "Sn", "Sn", "Sn"], "cartesian_positions_angstrom": [[-3.283, -0.209, -13.354], [-6.447, -0.219, -13.357], [-3.311, -3.72, -13.1], [-6.405, -3.72, -13.101], [-3.175, -6.968, -13.05], [-6.547, -6.976, -13.047], [-1.622, -1.969, -11.19], [-4.858, -9.252, -10.872], [-8.096, -5.146, -10.722], [-4.858, -5.425, -10.553], [-4.857, -0.293, -10.522], [-4.857, -7.39, -9.812], [-3.209, -9.751, -9.474], [-6.505, -9.749, -9.473], [-3.218, -4.738, -9.322], [-6.494, -4.739, -9.322], [-3.583, -2.716, -9.332], [-6.138, -2.716, -9.332], [-2.833, -7.692, -9.209], [-6.882, -7.691, -9.21], [-3.217, -0.012, -7.548], [-0.024, -0.011, -7.548], [-3.234, -1.998, -7.516], [-6.483, -1.996, -7.516], [-3.23, -5.267, -7.358], [-6.49, -5.268, -7.358], [-3.217, -7.229, -7.34], [-6.499, -7.23, -7.34], [-8.098, -9.878, -6.612], [-4.859, -9.86, -6.599], [-4.86, -4.577, -6.539], [-1.621, -4.57, -6.521], [-1.62, -2.594, -6.551], [-4.859, -2.593, -6.522], [-4.858, -7.876, -6.516], [-8.097, -7.907, -6.426], [-1.62, -5.213, -4.637], [-8.097, -7.19, -4.629], [-4.858, -5.23, -4.643], [-4.858, -7.207, -4.667], [-8.097, -10.445, -4.674], [-4.858, -1.971, -4.679], [-4.858, -10.446, -4.673], [-1.619, -1.975, -4.692], [-3.239, -7.831, -3.74], [-3.239, -9.811, -3.74], [-6.478, -7.831, -3.74], [-6.478, -9.811, -3.74], [-6.478, -2.605, -3.74], [-6.478, -4.585, -3.74], [-3.239, -2.605, -3.74], [-3.239, -4.585, -3.74], [-6.478, -5.218, -1.87], [-6.478, -7.198, -1.87], [-3.239, -5.218, -1.87], [-3.239, -7.198, -1.87], [-6.478, -10.444, -1.87], [-3.239, -1.973, -1.87], [-3.239, -10.444, -1.87], [-6.478, -1.973, -1.87], [-8.097, -7.831, -0.935], [-8.097, -9.811, -0.935], [-4.858, -7.831, -0.935], [-4.858, -9.811, -0.935], [-4.858, -2.605, -0.935], [-4.858, -4.585, -0.935], [-1.619, -2.605, -0.935], [-1.619, -4.585, -0.935], [-4.858, -5.218, 0.935], [-4.858, -7.198, 0.935], [-1.619, -5.218, 0.935], [-8.097, -7.198, 0.935], [-4.858, -10.444, 0.935], [-1.619, -1.973, 0.935], [-8.097, -10.444, 0.935], [-4.858, -1.973, 0.935], [-6.478, -7.831, 1.87], [-6.478, -9.811, 1.87], [-3.239, -7.831, 1.87], [-3.239, -9.811, 1.87], [-3.239, -2.605, 1.87], [-3.239, -4.585, 1.87], [-6.478, -2.605, 1.87], [-6.478, -4.585, 1.87], [-3.239, -5.218, 3.74], [-3.239, -7.198, 3.74], [-6.478, -5.218, 3.74], [-6.478, -7.198, 3.74], [-3.239, -10.444, 3.74], [-6.478, -1.973, 3.74], [-6.478, -10.444, 3.74], [-3.239, -1.973, 3.74], [-4.861, -7.778, 4.678], [-4.851, -9.77, 4.622], [-8.097, -7.843, 4.675], [-8.09, -9.82, 4.711], [-1.618, -2.59, 4.67], [-1.621, -4.566, 4.681], [-4.863, -2.662, 4.564], [-4.864, -4.634, 4.703], [-8.099, -5.38, 6.447], [-4.753, -10.317, 6.415], [-4.938, -5.382, 6.519], [-4.87, -1.963, 6.411], [-7.984, -10.446, 6.546], [-4.903, -7.352, 6.652], [-8.091, -7.34, 6.635], [-1.64, -1.896, 6.685], [-3.345, -2.83, 7.192], [-3.263, -4.759, 7.335], [-6.536, -4.625, 7.39], [-6.401, -2.676, 7.349], [-3.186, -9.856, 7.606], [-6.327, -9.955, 7.618], [-3.251, -7.836, 7.63], [-6.508, -7.954, 7.671], [-1.952, -0.936, 9.025], [-3.44, -2.413, 9.136], [-6.894, -5.04, 9.251], [-6.36, -1.85, 9.172], [-3.11, -4.998, 9.256], [-8.717, -10.42, 9.258], [-3.338, -7.113, 9.503], [-6.706, -7.118, 9.498], [-5.007, -4.814, 10.017], [-4.966, -2.735, 10.638], [-5.032, -6.854, 10.844], [-8.278, -7.273, 11.025], [-6.91, -10.121, 11.351], [-1.734, -3.81, 11.316], [-3.647, -10.014, 11.524], [-3.475, -5.188, 13.388], [-6.692, -5.264, 13.4], [-6.952, -1.473, 13.758], [-6.644, -8.252, 13.714], [-3.651, -8.164, 13.738], [-3.497, -1.466, 13.739], [-5.241, -9.839, 16.185], [-8.402, -6.758, 16.15], [-5.179, -3.538, 15.666], [-8.468, -10.331, 15.861], [-5.168, -6.644, 16.243], [-1.937, -3.351, 16.015], [-3.6, -1.575, 18.081], [-3.568, -8.366, 18.504], [-6.787, -4.881, 18.3], [-6.831, -8.379, 18.531], [-3.546, -4.866, 18.307], [-6.783, -1.585, 18.069], [-5.18, -10.526, 20.529], [-8.426, -6.421, 20.675], [-5.184, -3.129, 20.519], [-8.421, -10.192, 20.535], [-5.186, -6.685, 20.65], [-1.944, -3.26, 20.716]]}, "structure_relaxed_in_r2scan": {"lattice_angstrom": [[-6.478, 0.0, 0.0], [-3.239, -10.451, 0.0], [2.896, 2.131, 36.369]], "species": ["Sn", "Sn", "Sn", "Sn", "Sn", "Sn", "Sn", "Y", "Y", "Y", "Y", "O", "O", "O", "O", "O", "Zn", "Zn", "Zn", "Zn", "Zn", "Zn", "O", "O", "Zn", "Zn", "O", "O", "O", "O", "O", "O", "Zn", "Zn", "Zn", "Zn", "Zn", "O", "Zn", "O", "Zn", "O", "Zn", "O", "Zn", "O", "Zn", "O", "Zn", "O", "Zn", "O", "Zn", "O", "Zn", "O", "Zn", "O", "Zn", "O", "Zn", "O", "Zn", "O", "Zn", "O", "Zn", "O", "Zn", "O", "Zn", "O", "Zn", "O", "Zn", "O", "Zn", "O", "Zn", "O", "Zn", "O", "Zn", "O", "Zn", "O", "Zn", "O", "Zn", "O", "Zn", "O", "Zn", "O", "Zn", "O", "Zn", "O", "Zn", "O", "Zn", "Zn", "Zn", "O", "Zn", "O", "O", "O", "Zn", "O", "O", "Zn", "O", "O", "Zn", "Zn", "Y", "O", "Zn", "O", "Zn", "Zn", "O", "O", "O", "Y", "Y", "Y", "Sn", "Sn", "Sn", "Sn", "Sn", "Sn", "Sn", "Sn", "Sn", "Y", "Y", "Y", "Sn", "Sn", "Sn", "Sn", "Sn", "Sn", "Sn", "Sn", "Sn", "Y", "Y", "Y", "Sn", "Sn", "Sn"], "cartesian_positions_angstrom": [[-3.312, 0.053, -13.391], [-6.482, -0.005, -13.375], [-3.275, -3.708, -13.159], [-6.427, -3.675, -13.13], [-3.172, -7.02, -13.022], [-6.508, -6.993, -13.052], [-1.632, -1.892, -11.186], [-4.862, -9.168, -10.834], [-8.09, -5.099, -10.729], [-4.856, -5.409, -10.561], [-4.859, -0.252, -10.551], [-4.859, -7.337, -9.699], [-3.185, -9.681, -9.453], [-6.539, -9.678, -9.449], [-3.222, -4.684, -9.328], [-6.483, -4.687, -9.319], [-3.576, -2.652, -9.358], [-6.145, -2.656, -9.363], [-2.833, -7.636, -9.198], [-6.88, -7.631, -9.194], [-3.222, 0.015, -7.571], [-0.02, 0.013, -7.573], [-3.233, -1.968, -7.499], [-6.485, -1.97, -7.502], [-3.226, -5.226, -7.391], [-6.487, -5.227, -7.386], [-3.211, -7.184, -7.306], [-6.505, -7.184, -7.302], [-8.099, -9.859, -6.594], [-4.859, -9.837, -6.596], [-4.856, -4.553, -6.534], [-1.619, -4.548, -6.516], [-1.62, -2.57, -6.562], [-4.86, -2.562, -6.543], [-4.857, -7.853, -6.532], [-8.098, -7.886, -6.425], [-1.62, -5.208, -4.658], [-8.097, -7.182, -4.606], [-4.858, -5.226, -4.666], [-4.858, -7.202, -4.652], [-8.097, -10.447, -4.689], [-4.858, -1.971, -4.67], [-4.858, -10.439, -4.694], [-1.619, -1.966, -4.675], [-3.239, -7.831, -3.74], [-3.239, -9.811, -3.74], [-6.478, -7.831, -3.74], [-6.478, -9.811, -3.74], [-6.478, -2.605, -3.74], [-6.478, -4.585, -3.74], [-3.239, -2.605, -3.74], [-3.239, -4.585, -3.74], [-6.478, -5.218, -1.87], [-6.478, -7.198, -1.87], [-3.239, -5.218, -1.87], [-3.239, -7.198, -1.87], [-6.478, -10.444, -1.87], [-3.239, -1.973, -1.87], [-3.239, -10.444, -1.87], [-6.478, -1.973, -1.87], [-8.097, -7.831, -0.935], [-8.097, -9.811, -0.935], [-4.858, -7.831, -0.935], [-4.858, -9.811, -0.935], [-4.858, -2.605, -0.935], [-4.858, -4.585, -0.935], [-1.619, -2.605, -0.935], [-1.619, -4.585, -0.935], [-4.858, -5.218, 0.935], [-4.858, -7.198, 0.935], [-1.619, -5.218, 0.935], [-8.097, -7.198, 0.935], [-4.858, -10.444, 0.935], [-1.619, -1.973, 0.935], [-8.097, -10.444, 0.935], [-4.858, -1.973, 0.935], [-6.478, -7.831, 1.87], [-6.478, -9.811, 1.87], [-3.239, -7.831, 1.87], [-3.239, -9.811, 1.87], [-3.239, -2.605, 1.87], [-3.239, -4.585, 1.87], [-6.478, -2.605, 1.87], [-6.478, -4.585, 1.87], [-3.239, -5.218, 3.74], [-3.239, -7.198, 3.74], [-6.478, -5.218, 3.74], [-6.478, -7.198, 3.74], [-3.239, -10.444, 3.74], [-6.478, -1.973, 3.74], [-6.478, -10.444, 3.74], [-3.239, -1.973, 3.74], [-4.862, -7.779, 4.692], [-4.848, -9.769, 4.621], [-8.097, -7.847, 4.686], [-8.087, -9.822, 4.708], [-1.617, -2.581, 4.694], [-1.621, -4.56, 4.665], [-4.864, -2.657, 4.587], [-4.864, -4.632, 4.7], [-8.098, -5.349, 6.457], [-4.713, -10.317, 6.426], [-4.943, -5.353, 6.553], [-4.879, -1.95, 6.418], [-7.968, -10.434, 6.569], [-4.9, -7.326, 6.644], [-8.082, -7.317, 6.618], [-1.649, -1.891, 6.656], [-3.351, -2.816, 7.209], [-3.26, -4.743, 7.343], [-6.546, -4.595, 7.402], [-6.412, -2.643, 7.387], [-3.143, -9.825, 7.594], [-6.299, -9.934, 7.591], [-3.242, -7.813, 7.622], [-6.505, -7.945, 7.66], [-2.018, -0.906, 9.069], [-3.465, -2.428, 9.14], [-6.947, -5.001, 9.281], [-6.403, -1.82, 9.181], [-3.097, -4.91, 9.296], [-8.808, -10.387, 9.347], [-3.352, -7.055, 9.465], [-6.736, -7.091, 9.463], [-5.032, -4.782, 9.993], [-5.017, -2.728, 10.666], [-5.054, -6.835, 10.799], [-8.312, -7.337, 10.97], [-6.93, -10.102, 11.388], [-1.744, -3.785, 11.462], [-3.792, -9.955, 11.563], [-3.486, -5.365, 13.372], [-6.712, -5.433, 13.407], [-6.951, -1.487, 13.817], [-6.824, -8.477, 13.964], [-3.605, -8.386, 14.0], [-3.498, -1.491, 13.795], [-5.328, -10.087, 16.392], [-8.478, -6.6, 16.249], [-5.147, -3.584, 15.523], [-8.552, -10.363, 16.16], [-5.228, -6.707, 16.345], [-1.946, -3.192, 16.134], [-3.681, -1.549, 18.415], [-3.622, -8.378, 18.644], [-6.788, -4.785, 18.388], [-6.917, -8.37, 18.674], [-3.602, -4.772, 18.408], [-6.868, -1.558, 18.42], [-5.269, -10.343, 20.892], [-8.451, -6.365, 20.855], [-5.212, -3.17, 20.842], [-8.514, -10.16, 20.858], [-5.216, -6.622, 20.769], [-1.974, -3.214, 20.932]]}}], "notes_on_the_results": {"notes": ["at electron barriers under 0.37 eV the Fermi level is inside r²SCAN's own conduction band, whose electrons may hold the barrier up", "a negative interface energy may mean that the two crystals gain by reacting, or may come from where a free chemical potential was put in its range. The barrier is that of the arrangements found, and another search could give a different one", "the search could add or remove atoms at the chemical potentials given, as if from a reservoir, and the interface energy includes what that gained; had the two crystals been their only source, with pure elements left over, the same cells would give −0.33 J/m², or less if those elements reacted in turn"]}, "run_times": ["structure search with the learned potential PET-MAD (155 atoms): 723 s on 16 vCPUs (AMD EPYC).", "r²SCAN relaxation in our DFT code (155 atoms): 228 s on 16 vCPUs (AMD EPYC).", "r²SCAN single point in our DFT code (155 atoms): 816 s on 16 vCPUs (AMD EPYC)."]}